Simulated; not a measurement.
{"formula": "Ti4GaAl5", "space_group": "P4/m", "property": "optical response and colour of a metal", "method": {"name": "r²SCAN", "program": "dft", "known_error": "In our tests on 21 metals, its reflectance near 633 nm missed the measured one by 4 percentage points in the median, but by 19 to 28 in copper, TiN and AuAl₂, and in an earlier test by 38 in VN."}, "notes": ["The spectrum is that of independent particles, without local fields or spin–orbit coupling. The free electrons' damping isn't calculated, but taken as 0.1 eV. The transitions between bands are smeared by 0.1 eV, and their lifetimes, which would smooth peaks and dips, are left out.", "A reflectance is a flat surface's at normal incidence, and the colour is that of its mirror reflection in daylight. They and ε are means over polarisations. The film is free-standing and has that mean ε, and the sunlight is AM1.5G. The sphere is far smaller than the wavelength, and a value for a range is a mean over photon energy.", "The lowest plasmon is taken as the first energy at which ε₁ rises through zero with an ε₂ under 2, or under 5 if that zero is sharp. The strongest peak of energy loss can lie far higher. Over 8 eV ε₁ often grazes zero, so the plasmon can be many eV wide, and another zero could have counted. Its energy hasn't been tested against measurement."], "structure": {"cell": {"a": 6.283, "c": 4.02}, "sites": [["Ti", "4j", 0.1965, 0.3759, 0], ["Ga", "1a", 0, 0, 0], ["Al", "1d", 0.5, 0.5, 0.5], ["Al", "4k", 0.1023, 0.6874, 0.5]], "relaxed_in": "r²SCAN", "starting_structure": "a calculated one from the Open Quantum Materials Database"}, "values": {"unscreened_plasma_energy_of_free_electrons_eV": 3.26, "least_unscreened_plasma_energy_over_polarisations_eV": 2.88, "polarisation_of_plasmon_and_onset": "across c", "lowest_plasmon_eV": 16.56, "interband_onset_eV": null, "reflectance_percent": {"450 nm": 49, "550 nm": 51, "633 nm": 52, "650 nm": 53}, "permittivity_at_633_nm": {"ε1": 0.42, "ε2": 19}, "interband_ε2": {"0.5 eV": 67, "0.75 eV": 45, "1 eV": 31, "1.25 eV": 29, "1.5 eV": 27, "2 eV": 18, "3 eV": 14, "5 eV": 11}, "colour_CIELAB": {"L*": 76, "a*": 0, "b*": 2, "C*": 2}, "sunlight_absorbed_by_an_opaque_piece_percent": 44, "daylight_through_a_10_nm_film_percent": 25, "width_of_hyperbolic_range_eV": 0.0, "absorption_of_a_small_sphere_in_water_um2_per_um3": {"400 to 700 nm": 15, "700 to 1350 nm": 5.2}, "mean_interband_ε2_from_800_to_2500_nm": 37}, "ground_state": {"method": "r²SCAN", "program": "dft", "energy_above_hull_meV_per_atom": 11, "magnetic_order": "none"}, "notes_on_the_results": {"notes": ["The free electrons' plasma energy is 3.26 eV (3.4 across c and 2.9 along c). The plasmon is given for light polarised across c, where the crystal conducts best. That polarisation's ε₁ first rises through zero at 1.06 eV, but with an ε₂ of 30 that is too damped to count as a plasmon. The lowest zero that is sharp, or has little loss, is the plasmon at 16.56 eV.", "Up to 8 eV, the mean ε₂ of the transitions between bands has a local peak of 15 at 5.4 eV. For light polarised across c, the ε₂ of the transitions between bands is already over 1 at 0.3 eV, the lowest energy that is looked at, so no onset is given. A clear window, in which it stays under 1 just above the plasmon, is looked for only where the plasmon lies under 5 eV.", "At 633 nm, by axis, ε is −0.53 + 20i across c and 2.3 + 16i along c. Depending on the polarisation, it reflects 54% across c and 48% along c, a contrast of 6 points.", "The absorption of a small sphere of it in water has no strong, clear peak between 0.5 and 5 eV, but rises to 36 μm² per μm³ by 5 eV. The sphere's plasmon needs ε₁ near −3.5 and a small ε₂.", "From 2.29 eV to 2.94 eV, ε₁ is negative for one polarisation and positive for another, and that is the widest of several such stretches. But to count as hyperbolic it has to be larger in size than ε₂ in both, and no such range is 0.05 eV wide. Within that stretch it comes nearest at 2.48 eV, where ε is −0.30 + 16i across c and 3.1 + 17i along c."]}, "run_times": {"this_property": ["r²SCAN single point with independent-particle optics (10 atoms, 350 k-points, 175-point k-mesh for the optics, 108 bands, k·p interpolation between the k-points): 46 s on 4 vCPUs (Intel Xeon)."]}}